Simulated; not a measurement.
{"step": "Rh(CH3C(O)CHC(CH2)O)(CO)2* → Rh(CO)2* + CH3C(O)CHC(CH2)O*", "face": "MnP-type RhSi(011)", "about": "Part of a network of reactions for the thermal atomic layer deposition of RhSi on itself. The slab was cut from the crystal at rev-vdW-DF2's lattice (a = 5.570, b = 3.107, c = 6.393 Å), and is 7.0 Å thick, with its lowest 50% of atoms held and Si outermost. In rev-vdW-DF2 it had the lowest surface energy of 38 endings of 9 low-index faces that aren't polar, each in its smallest cell, at chemical potentials midway between those of the film's equilibria with its two neighbouring solids. In rev-vdW-DF2's tests of this slab with Cl, CO and an adatom, a finer k-mesh than the energies' moved an energy of adsorption by up to 0.02 eV (1.2%), and more held layers by 0.05 eV (3.8%), where the percentages are of those energies' mean size. The film is taken to be this form of the crystal, though it may grow in another, or be amorphous.", "method": "Plane-wave PAW DFT in our DFT code. rev-vdW-DF2 made the structures and vibrations, from starts that learned potentials proposed, and r²SCAN+rVV10, optB88-vdW and RPBE are single points on those structures. optB88-vdW is close kin to rev-vdW-DF2, so their agreement shows little, and RPBE has no dispersion, so it binds large fragments too weakly. A star marks what is adsorbed. Each fragment is alone in its cell on a clean face, where a film that grows is crowded and rough. Energies are electronic, with no zero-point energy unless they say so. The slab is Rh48Si48, with its lowest 48 atoms held, in a cell of 1.58 nm² by 25 Å, with a dipole correction. Its k-mesh is 2×2 shifted for structures and 2×2 shifted for energies, which are extrapolated from a Gaussian smearing of 0.2 eV. Each energy had a search for lower electronic states. rev-vdW-DF2's also tested for a magnet, and the other methods have spin only where it found one. Wavenumbers are with the slab held still, so by the reduced mass the stretch of a bond to one of its atoms is too low, by up to about half where that atom is much the lighter. Reactants and products are each at their lowest found, and apart, from runs that aren't among those timed here. Atoms count as bonded within 1.22 times the sum of their covalent radii plus 0.1 Å, and hollows of different stacking aren't told apart.", "search": "The learned potential PET-MAD began 32 scans, and refined the lowest, which it also tried at 24 other places. Another learned potential climbed from 32 copies of the lowest tops. DFT tried 3 of the lowest paths, and a lower one may exist. Moves between sites and conformers are taken to be faster than the step. One calculator jumped between all these structures, which is the likely cause of any warning on its trajectory's energy.", "known_errors": ["Against 15 barriers of small molecules on Ru, Rh, Ir and NiAl, derived from measurements (three are those of functionals that match molecular beams, one of them RPBE), the mean absolute error was 0.41 eV (46% of the mean size) in rev-vdW-DF2, 0.50 (55%) in r²SCAN+rVV10, 0.35 (39%) in optB88-vdW and 0.16 (18%) in RPBE. On average rev-vdW-DF2 put the 7 from the gas 0.56 eV (77%) too low, the 5 splittings on the surface 0.29 eV (31%) too low and the 3 recombinations 0.28 eV (22%) too high. In rev-vdW-DF2, 29 differences between them of over 0.2 eV (0.87 on average) were 58% off, and 86% had the right sign. So rev-vdW-DF2 missed our pass mark (0.2 eV and 25%, with differences under 50% off and 85% right in sign). RPBE met it. Trends between faces are barely tested. No measured case had a halogen, a precursor or a large ligand, or was on Mo or a silicide.", "In all 26 whole reactions that were checked against tabulated enthalpies (of metal halides, carbonyls and RuO₄), all four methods put the way from the gaseous precursor to the film too far uphill, by a mean 1.6 to 1.9 eV a molecule (47% to 57% of the mean size). Their spread doesn't show this error, and how it's shared among the steps is unknown.", "A random 162 steps were searched again on PET-MAD alone, about three times as hard and from another seed. In rev-vdW-DF2 its top was over 0.1 eV lower (about 14% of a typical barrier) in 24, and that much higher in 11. Only 10 of the lower ones were converged saddles that lead to the products, and those were at most 0.5 eV lower.", "As a test of the program alone, VASP made r²SCAN+rVV10 single points on the same structures for 1099 steps of smaller fragments without spin. Its barriers differed from our DFT code's by a mean 0.004 eV (0.6% of their mean size), and by at most 0.03."], "outcome": "On the lowest proposed path DFT couldn't converge this step's saddle, so the barrier is only an estimate, which may be too high or too low. The top is no stationary point: DFT relaxed it with its reacting coordinates held where PET-MAD's path was highest, and with springs on any other bond within the adsorbate that was about to part. ", "reaction_energy_eV": {"rev-vdW-DF2": -1.02, "r²SCAN+rVV10": -1.01, "optB88-vdW": -1.02, "RPBE": -0.77, "range": "0.25 eV, 26% of their mean size (0.01 eV without RPBE)", "signs": "agree"}, "in_rev-vdW-DF2": {"apart": {"Rh(CH3C(O)CHC(CH2)O)(CO)2*": "Rh to 3 Rh and 2 Si; C to 1 Si; O to 1 Si; C to 1 Rh", "Rh(CO)2*": "Rh to 4 Rh and 2 Si", "CH3C(O)CHC(CH2)O*": "C to 1 Si; O to 1 Si (×2)"}, "at_the_top": {"bonds_to_the_slab_Å": {"Rh1–Si(s)": [2.32, 2.62], "Rh1–Rh(s)": [2.77, 2.88, 3.05, 3.09], "C2–Si(s)": [1.94], "O14–Si(s)": [1.7], "C15–Rh(s)": [2.17]}, "own_bonds_Å": {"C2–C5": 1.49, "C5–O6": 1.25, "C5–C7": 1.47, "C7–C9": 1.36, "C9–C10": 1.49, "C9–O14": 1.36, "Rh1–C15": 1.98, "C15–O16": 1.18, "Rh1–C17": 1.89, "C17–O18": 1.15}, "bader_charge_e": -1.81, "bader_charges_e": {"Rh1": 0.04, "C2": -0.62, "C5": 0.89, "O6": -1.1, "C7": -0.04, "C9": 0.55, "C10": 0.02, "O14": -1.35, "C15": 0.83, "O16": -1.11, "C17": 0.99, "O18": -1.11}, "work_function_eV": {"clean": 4.84, "with_it": 4.98}, "d_band_centre_of_the_bonded_atoms_when_clean_eV": -2.06, "largest_move_of_a_slab_atom_Å": 0.27, "wavenumbers_cm-1": "32i 46 57 67 73 87 105 118 126 137 147 170 173 214 216 311 337 368 390 406 433 449 457 467 473 511 581 624 704 758 781 911 916 998 1013 1023 1028 1136 1194 1314 1351 1393 1409 1422 1528 1604 1817 2003 2907 2974 2977 3039 3043 3084", "structure_Å": "Rh1 0.00 0.00 1.16; C2 -3.11 2.22 2.18; H3 -4.00 2.82 2.41; H4 -2.19 2.73 2.51; C5 -3.19 0.81 2.66; O6 -2.20 0.05 2.59; C7 -4.51 0.33 3.08; H8 -5.14 1.02 3.64; C9 -5.01 -0.88 2.75; C10 -6.36 -1.37 3.17; H11 -6.83 -0.70 3.90; H12 -6.26 -2.38 3.61; H13 -7.01 -1.46 2.29; O14 -4.35 -1.74 1.92; C15 0.27 1.92 1.53; O16 0.64 2.69 2.34; C17 0.39 -0.91 2.77; O18 0.62 -1.49 3.74; Si(s) -0.07 0.03 -1.46; Rh(s) -2.36 -0.24 -0.76; Rh(s) 2.05 1.18 -0.83; Rh(s) -0.62 2.18 -0.43; Rh(s) -0.29 -2.25 -0.60; Si(s) 1.78 -1.07 0.12; Si(s) -2.95 1.99 0.27; Si(s) -4.26 -1.46 0.25"}}, "run_times": ["a search for a fragment's poses with the learned potential PET-MAD (114 atoms): 1,101 s on 16 vCPUs (AMD EPYC).", "a search for a step's saddles with the learned potential PET-MAD (114 atoms): 643 s on 16 vCPUs (AMD EPYC).", "rev-vdW-DF2 search for a saddle and its ends in our DFT code, with the learned potential PET-MAD choosing the steps, 2 runs (114 atoms): 692 to 2,239 s each on 16 vCPUs (AMD EPYC, Intel Xeon).", "rev-vdW-DF2 relaxation of a slab in our DFT code (96 atoms): 34 s on 16 vCPUs (AMD EPYC).", "rev-vdW-DF2 single point on a slab in our DFT code, with a search for lower electronic states, 3 runs (96 to 114 atoms): 30 to 400 s each on 16 vCPUs (AMD EPYC).", "r²SCAN+rVV10 single point on a slab in our DFT code, with a search for lower electronic states, 2 runs (96 to 114 atoms): 138 to 246 s each on 16 vCPUs (AMD EPYC).", "optB88-vdW single point on a slab in our DFT code, with a search for lower electronic states, 2 runs (96 to 114 atoms): 26 to 44 s each on 16 vCPUs (AMD EPYC).", "RPBE single point on a slab in our DFT code, with a search for lower electronic states, 2 runs (96 to 114 atoms): 19 to 28 s each on 16 vCPUs (AMD EPYC).", "searches for saddles and their ends with a learned potential, and not DFT (114 atoms): 43 s on one shared H100.", "rev-vdW-DF2 force constants of an adsorbate by finite differences in our DFT code, 3 runs (114 atoms): 681 to 1,343 s each on 16 vCPUs (AMD EPYC)."]}